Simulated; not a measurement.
{"formula": "ThFeH6", "space_group": "R-3m", "property": "phonon spectrum", "method": {"name": "harmonic phonons by finite displacements in r²SCAN", "program": "Our DFT code for the forces and phonopy 4.13 for the interpolation, with our own scripts for the force constants and sums", "known_error": "In our tests of r²SCAN, 11 of 136 crystals with a measured structure had an imaginary mode, and in 7 crystals whose lowest mode was at 20i to 73i cm⁻¹, VASP's lay within 9 cm⁻¹ of it."}, "notes": ["The force constants are from frozen waves at 8 distinct wavevectors, on a superlattice that is at least 12 Å across.", "The LO–TO splitting is from Born charges and ε∞ found by perturbation theory in our DFT code with r²SCAN.", "The zone's boundary is listed only where a wave doubles the cell.", "The dispersion's lines are in the reciprocal axes of the conventional cell, and run from Γ up to the wave that doubles the primitive cell. A point with * is interpolated, which is least sure for the lowest branches, and can make a real mode imaginary. At ζ = 0 the longitudinal modes have their shift for that direction.", "A negative frequency is an imaginary one.", "Wavevectors q are in the reciprocal axes of the conventional cell.", "The vibrations are calculated without spin–orbit coupling, which can shift them with such heavy atoms.", "The remaining notes are on the crystal's structure and ground state.", "The gap in r²SCAN is typically 20 to 30% too narrow, by our tests."], "caution": "Some of these results are doubtful; see the notes after them.", "values": {"has_imaginary_modes": true, "most_imaginary_frequency_cm-1": -81, "most_imaginary_at": "q = (0, 0, 3/2)", "highest_frequency_cm-1": 1961, "optical_frequencies_at_gamma_cm-1": [96, 150, 150, 439, 439, 676, 676, 722, 846, 917, 1037, 1037, 1065, 1069, 1069, 1729, 1729, 1832, 1928, 1936, 1936], "frequencies_at_zone_boundary_cm-1": {"q = (0, 0, 3/2)": [-81, -81, 129, 155, 155, 252, 252, 287, 766, 766, 780, 823, 834, 1041, 1041, 1065, 1065, 1082, 1813, 1813, 1866, 1891, 1891, 1918], "q = (1/2, 0, 1/2)": [46, 83, 160, 167, 187, 277, 457, 470, 665, 694, 783, 801, 844, 1036, 1047, 1054, 1083, 1091, 1737, 1787, 1844, 1890, 1936, 1948], "q = (0, 1/2, 1)": [59, 90, 109, 169, 195, 234, 271, 519, 679, 753, 807, 808, 841, 1038, 1051, 1056, 1074, 1113, 1762, 1805, 1840, 1891, 1897, 1961]}, "dispersion_cm-1": {"(ζ, 0, 0)": {"ζ = 0": [0, 0, 0, 96, 150, 271, 439, 439, 676, 688, 722, 846, 917, 1037, 1049, 1065, 1069, 1069, 1729, 1771, 1832, 1928, 1936, 1936], "ζ = 3/8*": [40, 79, 137, 142, 173, 271, 432, 489, 684, 701, 729, 817, 872, 1036, 1052, 1058, 1082, 1084, 1746, 1792, 1813, 1906, 1931, 1952], "ζ = 3/4": [62, 77, 105, 171, 180, 251, 353, 358, 728, 757, 772, 807, 850, 1040, 1054, 1058, 1074, 1083, 1763, 1814, 1830, 1904, 1922, 1930], "ζ = 1*": [-34, -34, 115, 149, 149, 279, 292, 292, 748, 748, 780, 796, 874, 1043, 1043, 1064, 1064, 1079, 1786, 1786, 1865, 1909, 1909, 1920], "ζ = 9/8*": [-25, 47, 108, 150, 165, 267, 278, 338, 743, 752, 776, 802, 868, 1044, 1053, 1062, 1063, 1079, 1777, 1796, 1854, 1902, 1917, 1925], "ζ = 3/2": [59, 90, 109, 169, 195, 234, 271, 519, 679, 753, 807, 808, 841, 1038, 1051, 1056, 1074, 1113, 1762, 1805, 1840, 1891, 1897, 1961]}, "(ζ, ζ, 0)": {"ζ = 0": [0, 0, 0, 96, 150, 271, 439, 439, 676, 688, 722, 846, 917, 1037, 1049, 1065, 1069, 1069, 1729, 1771, 1832, 1928, 1936, 1936], "ζ = 1/6*": [34, 72, 117, 122, 168, 268, 448, 470, 682, 704, 709, 825, 888, 1041, 1057, 1058, 1067, 1083, 1743, 1794, 1802, 1914, 1936, 1948], "ζ = 1/4": [43, 90, 136, 152, 192, 261, 456, 465, 688, 713, 730, 819, 860, 1041, 1053, 1054, 1080, 1088, 1758, 1788, 1813, 1899, 1940, 1947], "ζ = 1/3*": [51, 100, 127, 171, 215, 234, 399, 488, 681, 749, 754, 826, 830, 1044, 1048, 1054, 1084, 1096, 1766, 1795, 1818, 1890, 1935, 1949], "ζ = 1/2": [59, 90, 109, 169, 195, 234, 271, 519, 679, 753, 807, 808, 841, 1038, 1051, 1056, 1074, 1113, 1762, 1805, 1840, 1891, 1897, 1961]}, "(0, 0, ζ)": {"ζ = 0": [0, 0, 0, 150, 150, 254, 439, 439, 676, 676, 732, 846, 917, 1037, 1037, 1065, 1069, 1069, 1729, 1729, 1863, 1928, 1936, 1936], "ζ = 3/8*": [26, 26, 54, 149, 149, 259, 406, 406, 694, 694, 739, 835, 910, 1039, 1039, 1068, 1068, 1068, 1738, 1738, 1864, 1926, 1932, 1932], "ζ = 3/4*": [31, 31, 96, 147, 147, 271, 336, 336, 728, 728, 760, 812, 892, 1043, 1043, 1065, 1065, 1075, 1764, 1764, 1865, 1920, 1920, 1922], "ζ = 9/8*": [-54, -54, 121, 151, 151, 275, 275, 282, 756, 756, 789, 791, 864, 1043, 1043, 1064, 1064, 1080, 1796, 1796, 1865, 1902, 1902, 1919], "ζ = 3/2": [-81, -81, 129, 155, 155, 252, 252, 287, 766, 766, 780, 823, 834, 1041, 1041, 1065, 1065, 1082, 1813, 1813, 1866, 1891, 1891, 1918]}}, "density_of_states": {"bin_width_cm-1": 100, "percent_of_modes": [9, 11, 6, 3, 4, 0, 3, 10, 8, 0, 20, 1, 0, 0, 0, 0, 0, 7, 8, 10], "percent_imaginary": 0.3}, "mean_frequency_cm-1": null, "zero_point_energy_meV_per_atom": null, "vibrational_entropy_J_per_K_mol_atoms": null, "isochoric_heat_capacity_J_per_K_mol_atoms": null}, "structure": {"cell": {"a": 4.402, "c": 11.077}, "sites": [["Th", "3a", 0, 0, 0], ["Fe", "3b", 0, 0, 0.5], ["H", "18h", 0.1618, 0.8382, 0.2417]], "relaxed_in": "r²SCAN", "starting_structure": "a calculated one from the Alexandria database"}, "ground_state": {"method": "r²SCAN", "program": "our DFT code", "energy_above_hull_meV_per_atom": 0, "magnetic_order": "none"}, "notes_on_the_results": {"notes": ["There are imaginary modes at 1 of the 8 wavevectors that were calculated. The lowest calculated mode is 81i cm⁻¹ at q = (0, 0, 3/2). It has 81% of its kinetic energy on Th and 19% on H, and moves the atoms mostly perpendicular to c. H moves furthest. So the crystal would distort at 0 K, unless zero-point motion prevents it. Heat can make such a structure stable, which harmonic phonons can't show.", "The optical frequencies at Γ are without the shift of the longitudinal modes, which takes none above the highest.", "The sums over the modes don't count as values, since they need every mode to be real. With every imaginary mode, which is 0.3% of all, taken as a real one of the same size, the sums over the zone give a mean frequency of 916 cm⁻¹, a zero-point energy of 170.4 meV per atom, and at 298 K an entropy of 11.5 and a heat capacity of 10.2 J/(K·mol of atoms). The lowest gap in the spectrum runs from 519 to 665 cm⁻¹."]}, "run_times": {"this_property": ["Our DFT code, r²SCAN single point, 9 runs (8 atoms, 8×8×8 k-mesh): 9 to 33 s each on 4 vCPUs (Intel Xeon), summing to 3.8 min.", "Our DFT code, r²SCAN single point, 46 runs: from 6 s (16 atoms, 256 k-points) to 64 s (32 atoms, 128 k-points) on 16 vCPUs, summing to 17 min.", "Our DFT code, r²SCAN DFPT permittivity and Born charges with their ground state (8 atoms, 6×6×6 k-mesh, further k-points of its own for the field's response): 14 s on 4 vCPUs (Intel Xeon).", "phonopy, phonon spectrum and thermal properties from given force constants (8 atoms): 4 s on 4 vCPUs (Intel Xeon).", "phonopy, phonon density of states from given force constants (8 atoms): 2 s on 4 vCPUs (Intel Xeon).", "phonopy, phonon dispersion from given force constants (8 atoms): 2 s on 4 vCPUs (Intel Xeon).", "Together these used 4.9 vCPU-hours."]}}